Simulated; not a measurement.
{"formula": "Ag3RuO4", "space_group": "P4_122", "property": "orbital make-up of the electronic states", "method": {"name": "r²SCAN, with Löwdin's projections of the states", "program": "our DFT code", "known_error": "In our tests on 61 crystals, our DFT code and VASP agreed within 0.05 eV on a centre and 1 point on a share nine times in ten, but another choice of orbitals often changes a share by 10 to 60% of itself, and typically moves a centre by 0.1 eV, or by 0.3 for an early metal's d and 0.7 for a metal's p."}, "notes": ["Our DFT code projects the states on free atoms' orbitals, made orthogonal by Löwdin's method, and our own script averages over energy, so counts and shares are approximate.", "A shell's centre is the mean energy of the middle 80% of its filled states, over all its element's atoms, and its marks are the means around their 10% and 90% points. Its count includes its share of the bonds, so a formally empty shell has one too.", "What a shell has below the lowest energy that is counted, as in the 2s bands of N, O and F, is left out, so its count can be short.", "Energies are from the valence-band top, and states are counted down to −12 eV. A shell may have gaps between its marks, so its centre is a mean and needn't be a level. Weight in a distant band can pull a mark far out, and the centre too.", "The shares of the highest filled and the lowest empty state are means over any states that are degenerate with them. Those within 0.3 eV can differ, since a flatter band nearby can outweigh that state.", "The rest of the states lies in shells that aren't named, such as most elements' outer s, or in no orbital, as between the atoms. Most metals' empty p shells aren't projected on, so their neighbours' counts and shares take in part of that weight.", "The remaining notes are on the crystal's structure and ground state.", "r²SCAN can choose the wrong magnetic order, or give one to a crystal that really has none."], "caution": "The crystal's structure or ground state is in some doubt; see the notes after the results.", "structure": {"cell": {"a": 7.138, "c": 8.384}, "sites": [["Ag", "4a", 0, 0.1888, 0], ["Ag", "4a", 0, 0.743, 0], ["Ag", "4b", 0.5, 0.7996, 0], ["Ru", "4b", 0.5, 0.2844, 0], ["O", "8d", 0.0967, 0.3077, 0.7369], ["O", "8d", 0.3063, 0.486, 0.9829]], "relaxed_in": "r²SCAN", "starting_structure": "a measured one from the Crystallography Open Database"}, "values": {"filled_shells": {"Ag 4d": {"electrons_per_atom": 9.8, "centre_eV": -2.64, "lower_mark_eV": -4.4, "upper_mark_eV": -1.1}, "Ru 4d": {"electrons_per_atom": 5.6, "centre_eV": -4.12, "lower_mark_eV": -6.7, "upper_mark_eV": -0.5}, "O 2p": {"electrons_per_atom": 4.9, "centre_eV": -3.63, "lower_mark_eV": -6.3, "upper_mark_eV": -0.7}}, "shares_within_0.3_eV_of_the_valence_band_top_percent": {"O 2p": 46, "Ag 4d": 28, "Ru 4d": 20, "the rest": 6}, "shares_within_0.3_eV_of_the_conduction_band_bottom_percent": {"Ru 4d": 56, "O 2p": 24, "Ag 4d": 6, "the rest": 14}, "shares_of_the_highest_filled_state_percent": {"O 2p": 50, "Ag 4d": 30, "Ru 4d": 16, "the rest": 4}, "shares_of_the_lowest_empty_state_percent": {"Ru 4d": 38, "O 2p": 22, "Ag 4d": 9, "the rest": 31}}, "ground_state": {"method": "r²SCAN", "program": "our DFT code", "energy_above_hull_meV_per_atom": 16, "magnetic_order": "antiferromagnetic"}, "notes_on_the_results": {"notes": ["The remaining notes are on the crystal's structure and ground state.", "Without a U, the gap in r²SCAN of a compound with moments on an open d shell can be several times too narrow.", "The ground state leaves out spin–orbit coupling, which is strong on Ru, and can change or remove the moments, and with them the order and any gap."]}, "run_times": {"this_property": ["Our DFT code, r²SCAN single point with density of states (64 atoms, 36 k-points, 252-point k-mesh for the density of states, spin-polarised): 19 min on 16 vCPUs (AMD EPYC)."]}}